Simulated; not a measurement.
{"material": "NbN on diamond(001)", "family": "contacts to diamond", "design": {"semiconductor": "diamond", "face": "(001)", "contact": "NbN", "termination": null}, "name": "NbN on diamond(001)", "semiconductor": "diamond", "semiconductor_face": "(001)", "contact": "NbN", "contact_structure": "rock salt", "contact_space_group": "Fm-3m", "spin": "none, so any magnetic order is left out", "terminating_element": null, "segregated_element": null, "method": "Periodic cells of alternating semiconductor and contact, each with two interfaces and its own orientation of the contact, which takes the strain. The learned potential PET-MAD chose each cell's endings and arrangement. Our DFT code then relaxed all but the semiconductor's middle in r²SCAN (PAW, 480 eV). A barrier joins r²SCAN's Fermi level to the bulk's HSE06 band edges through the electrostatic potential in that middle, with spin–orbit coupling in the valence edge. It and the interface energy are means of the cell's two interfaces. The interface energy is against the bulk semiconductor and a bulk supercell of the strained contact that is free to distort, at the chemical potentials given, which are in the middle of any range that is left free, and against the pure element for any added atoms. That supercell has the area in which the cell was searched, and is at least 8 Å thick. The interface energy with no reservoir has each cell at the potentials that favour it least, of those that the two crystals allow. A relaxation has settled once its forces are under 0.12 eV/Å and the next step promises under 0.03 eV, or once they are under 0.35 eV/Å and two steps have gained under 0.03 eV.", "check_against_measurements": {"summary": "This method failed its comparison with measurements on such contacts. Against published hole barriers of 38 contacts on bare or terminated diamond, it was 0.62 eV off (root mean square), and 0.31 eV too high on average. The difference between two contacts or terminations was 0.66 eV off, which ties with the 0.67 eV of predicting none. Compounds and interface energies are unchecked. That comparison came before terminated faces were made to keep their order, and a rerun of most of those cases was no better. The calculated gap is 5.30 eV, against a measured 5.47 (as quoted by Baumann and Nemanich, Journal of Applied Physics 83, 2072, 1998). So these values are this method's, and aren't known to be a real contact's.", "properties": {}}, "notes": ["every interface is clean and at 0 K; the search lets the outer 3 to 4 Å of each crystal mix, which for a reactive metal can take up most or all of the contact, as that may be only 11 Å thick", "the search is short and can miss the lowest arrangement, and the barriers have no image lowering or band bending", "the k-mesh is shifted to leave out the zone's centre, so states at a band's very edge aren't sampled; a negative barrier means that the Fermi level lies in the band, and its size is rough", "VASP supplied the band edges' small steps from the k-mesh to the true extrema, and the spin–orbit shift"], "electron_barrier_eV": 4.24, "hole_barrier_eV": 1.06, "hse06_band_gap_eV": 5.3, "interface_energy_J_per_m2": 4.15, "interface_energy_with_no_reservoir_J_per_m2": 4.5, "values_are": "means over the cells", "cells_without_a_result": 0, "barrier_standard_error_eV": 0.15, "barrier_standard_error_is": "from these cells' scatter", "chemical_potentials_against_the_elements_eV": {"C": 0.0, "Nb": -1.11, "N": -1.11}, "cells": [{"contact_face": "(100)", "contact_strains_percent": [2.1, 2.1], "area_angstrom2": 50.7, "formula": "C160N35Nb35", "electron_barrier_eV": 4.39, "hole_barrier_eV": 0.91, "interface_energy_J_per_m2": 4.42, "k_mesh": [4, 4, 1], "largest_force_eV_per_angstrom": 0.311, "relaxation_settled": true, "thickest_mixed_layer_angstrom": 0.0, "contact_atoms": 70, "contact_atoms_over_3.6_angstrom_from_the_semiconductors": 50, "structure_from_the_learned_potential": {"lattice_angstrom": [[5.035, 5.035, 0.0], [-5.035, 5.035, 0.0], [-1.988, 1.914, 34.208]], "species": ["N", "Nb", "Nb", "Nb", "Nb", "Nb", "N", "N", "N", "N", "N", "N", "Nb", "N", "N", "Nb", "Nb", "Nb", "Nb", "N", "C", "C", "C", "C", "C", "C", "C", "C", "C", "C", "C", "C", "C", "C", "C", "C", "C", "C", "C", "C", "C", "C", "C", "C", "C", "C", "C", "C", "C", "C", "C", "C", "C", "C", "C", "C", "C", "C", "C", "C", "C", "C", "C", "C", "C", "C", "C", "C", "C", "C", "C", "C", "C", "C", "C", "C", "C", "C", "C", "C", "C", "C", "C", "C", "C", "C", "C", "C", "C", "C", "C", "C", "C", "C", "C", "C", "C", "C", "C", "C", "C", "C", "C", "C", "C", "C", "C", "C", "C", "C", "C", "C", "C", "C", "C", "C", "C", "C", "C", "C", "C", "C", "C", "C", "C", "C", "C", "C", "C", "C", "C", "C", "C", "C", "C", "C", "C", "C", "C", "C", "C", "C", "C", "C", "C", "C", "C", "C", "C", "C", "C", "C", "C", "C", "C", "C", "C", "C", "C", "C", "C", "C", "C", "C", "C", "C", "C", "C", "C", "C", "C", "C", "C", "C", "C", "C", "C", "C", "C", "C", "N", "Nb", "Nb", "Nb", "Nb", "N", "N", "Nb", "N", "N", "N", "N", "N", "Nb", "N", "Nb", "Nb", "Nb", "Nb", "N", "Nb", "Nb", "Nb", "Nb", "Nb", "N", "N", "N", "N", "N", "Nb", "Nb", "Nb", "Nb", "Nb", "N", "N", "N", "N", "N", "Nb", "Nb", "Nb", "Nb", "Nb", "N", "N", "N", "N", "N"], "cartesian_positions_angstrom": [[1.156, 8.816, -13.303], [0.008, 0.848, -13.255], [1.259, 3.78, -13.273], [-0.956, 7.716, -13.235], [2.31, 6.792, -13.213], [-1.85, 4.981, -13.171], [0.243, 5.79, -13.12], [-2.991, 6.859, -12.898], [3.155, 4.725, -12.873], [-0.794, 2.921, -12.968], [0.249, 0.718, -11.202], [-0.821, 7.854, -11.135], [1.239, 8.838, -11.083], [-1.856, 4.774, -11.047], [2.171, 6.815, -11.046], [0.139, 6.05, -10.831], [-2.874, 6.631, -10.726], [-1.037, 2.731, -10.756], [3.395, 4.8, -10.641], [1.386, 3.737, -10.258], [0.823, 8.82, -8.884], [-0.757, 1.28, -8.857], [0.84, 3.77, -8.845], [0.908, 1.288, -8.819], [-0.829, 8.85, -8.826], [-0.863, 6.278, -8.812], [-0.797, 3.75, -8.816], [0.758, 6.273, -8.804], [1.165, 7.554, -8.049], [-1.186, 7.568, -8.045], [-1.193, 5.012, -8.038], [-3.853, 5.038, -8.025], [1.162, 5.027, -8.019], [3.883, 5.051, -8.023], [-1.151, 2.516, -8.015], [1.181, 2.52, -7.991], [2.522, 7.543, -7.223], [-2.525, 5.018, -7.207], [2.521, 5.051, -7.207], [2.52, 2.528, -7.197], [0.002, 7.564, -7.038], [-0.004, 5.021, -7.027], [0.02, 0.02, -7.025], [0.012, 2.517, -7.015], [2.519, 6.298, -6.283], [-2.509, 6.288, -6.28], [-2.521, 3.764, -6.29], [2.52, 3.781, -6.279], [0.011, 6.299, -6.184], [0.006, 8.822, -6.182], [0.009, 1.267, -6.171], [-0.0, 3.771, -6.172], [-1.26, 6.29, -5.341], [1.279, 6.298, -5.332], [-3.759, 3.78, -5.338], [3.769, 3.781, -5.338], [-3.757, 6.29, -5.337], [3.766, 6.297, -5.332], [1.272, 3.779, -5.334], [-1.272, 3.771, -5.333], [1.274, 7.561, -4.448], [3.77, 5.037, -4.445], [1.271, 2.514, -4.445], [-1.273, 7.556, -4.453], [-3.761, 5.038, -4.45], [1.271, 5.035, -4.445], [-1.274, 2.515, -4.446], [-1.278, 5.033, -4.455], [0.0, 0.0, -3.561], [0.0, 2.518, -3.561], [-2.518, 2.518, -3.561], [-2.518, 5.036, -3.561], [2.518, 2.518, -3.561], [2.518, 5.036, -3.561], [0.0, 5.036, -3.561], [0.0, 7.553, -3.561], [0.0, 1.259, -2.67], [0.0, 3.777, -2.67], [-2.518, 3.777, -2.67], [-2.518, 6.294, -2.67], [2.518, 3.777, -2.67], [2.518, 6.294, -2.67], [0.0, 6.294, -2.67], [0.0, 8.812, -2.67], [-3.777, 3.777, -1.78], [1.259, 1.259, -1.78], [-1.259, 1.259, -1.78], [-1.259, 3.777, -1.78], [-1.259, 6.294, -1.78], [3.777, 3.777, -1.78], [1.259, 3.777, -1.78], [1.259, 6.294, -1.78], [-3.777, 5.036, -0.89], [1.259, 2.518, -0.89], [-1.259, 2.518, -0.89], [-1.259, 5.036, -0.89], [-1.259, 7.553, -0.89], [3.777, 5.036, -0.89], [1.259, 5.036, -0.89], [1.259, 7.553, -0.89], [-2.518, 2.518, 0.0], [-2.518, 5.036, 0.0], [0.0, 0.0, 0.0], [0.0, 2.518, 0.0], [0.0, 5.036, 0.0], [0.0, 7.553, 0.0], [2.518, 2.518, 0.0], [2.518, 5.036, 0.0], [-2.518, 3.777, 0.89], [-2.518, 6.294, 0.89], [0.0, 1.259, 0.89], [0.0, 3.777, 0.89], [0.0, 6.294, 0.89], [0.0, 8.812, 0.89], [2.518, 3.777, 0.89], [2.518, 6.294, 0.89], [-1.259, 1.259, 1.78], [-1.259, 3.777, 1.78], [-3.777, 3.777, 1.78], [1.259, 1.259, 1.78], [1.259, 3.777, 1.78], [1.259, 6.294, 1.78], [-1.259, 6.294, 1.78], [3.777, 3.777, 1.78], [-1.259, 2.518, 2.67], [-1.259, 5.036, 2.67], [-3.777, 5.036, 2.67], [1.259, 2.518, 2.67], [1.259, 5.036, 2.67], [1.259, 7.553, 2.67], [-1.259, 7.553, 2.67], [3.777, 5.036, 2.67], [0.0, 0.0, 3.561], [0.0, 2.518, 3.561], [-2.518, 2.518, 3.561], [-2.518, 5.036, 3.561], [2.518, 2.518, 3.561], [2.518, 5.036, 3.561], [0.0, 5.036, 3.561], [0.0, 7.553, 3.561], [2.511, 3.779, 4.453], [-2.518, 6.287, 4.448], [-0.016, 1.261, 4.452], [-0.014, 8.805, 4.445], [-2.511, 3.775, 4.445], [-0.019, 3.775, 4.46], [2.519, 6.298, 4.452], [-0.009, 6.301, 4.454], [1.247, 3.772, 5.301], [1.242, 1.258, 5.287], [-3.778, 3.779, 5.283], [1.257, 6.295, 5.303], [-1.266, 8.803, 5.389], [3.767, 6.295, 5.389], [-1.269, 3.785, 5.388], [-1.256, 6.29, 5.391], [-3.796, 5.042, 6.13], [1.259, 7.565, 6.147], [1.233, 2.5, 6.135], [1.257, 5.029, 6.158], [3.775, 5.029, 6.316], [-1.268, 2.539, 6.313], [-1.26, 7.534, 6.322], [-1.262, 5.039, 6.331], [-4.962, 5.039, 7.109], [-2.623, 5.037, 7.122], [2.41, 2.503, 7.119], [0.091, 7.555, 7.137], [0.069, 2.51, 7.136], [2.447, 7.576, 7.167], [2.44, 5.019, 7.16], [0.088, 5.036, 7.165], [0.502, 6.309, 7.922], [2.121, 6.301, 7.933], [-2.973, 3.813, 7.939], [2.081, 3.73, 7.934], [0.358, 1.228, 7.947], [0.422, 8.823, 7.959], [-3.012, 6.276, 7.963], [0.43, 3.771, 7.998], [-0.131, 8.848, 9.374], [-2.128, 7.815, 9.753], [-2.729, 4.833, 9.878], [-0.886, 0.914, 9.855], [1.132, 6.548, 9.943], [-0.904, 5.771, 10.168], [-1.91, 2.78, 10.166], [0.031, 3.749, 10.196], [2.098, 4.742, 10.26], [1.021, 1.797, 10.326], [-2.968, 4.653, 12.111], [-1.893, 7.874, 11.99], [4.264, 5.725, 12.033], [-1.904, 2.599, 12.3], [1.026, 6.807, 12.195], [-1.027, 5.818, 12.336], [2.226, 4.881, 12.368], [0.017, 8.78, 12.392], [1.262, 1.687, 12.371], [0.112, 3.784, 12.418], [-0.006, 3.826, 14.581], [4.059, 5.794, 14.302], [-1.912, 7.735, 14.312], [-2.756, 4.903, 14.426], [1.285, 6.73, 14.382], [0.194, 8.819, 14.473], [-0.741, 5.894, 14.514], [-1.922, 2.808, 14.487], [2.099, 4.671, 14.581], [1.054, 1.79, 14.559], [-1.791, 2.877, 16.641], [2.338, 4.677, 16.741], [1.098, 1.639, 16.696], [0.079, 8.861, 16.693], [-0.883, 5.622, 16.618], [-1.862, 7.667, 16.604], [-2.929, 4.74, 16.679], [1.168, 6.782, 16.689], [0.289, 3.724, 16.804], [4.118, 5.866, 16.5], [1.184, 6.817, 18.994], [0.239, 3.703, 19.025], [4.251, 5.617, 18.731], [-2.007, 7.851, 18.875], [-2.962, 4.58, 18.936], [1.168, 1.631, 18.86], [0.058, 8.644, 18.821], [-0.912, 5.736, 18.857], [-1.761, 2.652, 18.771], [2.149, 4.858, 18.827]]}, "structure_relaxed_in_r2scan": {"lattice_angstrom": [[5.035, 5.035, 0.0], [-5.035, 5.035, 0.0], [-2.185, 2.058, 34.17]], "species": ["N", "Nb", "Nb", "Nb", "Nb", "Nb", "N", "N", "N", "N", "N", "N", "Nb", "N", "N", "Nb", "Nb", "Nb", "Nb", "N", "C", "C", "C", "C", "C", "C", "C", "C", "C", "C", "C", "C", "C", "C", "C", "C", "C", "C", "C", "C", "C", "C", "C", "C", "C", "C", "C", "C", "C", "C", "C", "C", "C", "C", "C", "C", "C", "C", "C", "C", "C", "C", "C", "C", "C", "C", "C", "C", "C", "C", "C", "C", "C", "C", "C", "C", "C", "C", "C", "C", "C", "C", "C", "C", "C", "C", "C", "C", "C", "C", "C", "C", "C", "C", "C", "C", "C", "C", "C", "C", "C", "C", "C", "C", "C", "C", "C", "C", "C", "C", "C", "C", "C", "C", "C", "C", "C", "C", "C", "C", "C", "C", "C", "C", "C", "C", "C", "C", "C", "C", "C", "C", "C", "C", "C", "C", "C", "C", "C", "C", "C", "C", "C", "C", "C", "C", "C", "C", "C", "C", "C", "C", "C", "C", "C", "C", "C", "C", "C", "C", "C", "C", "C", "C", "C", "C", "C", "C", "C", "C", "C", "C", "C", "C", "C", "C", "C", "C", "C", "C", "N", "Nb", "Nb", "Nb", "Nb", "N", "N", "Nb", "N", "N", "N", "N", "N", "Nb", "N", "Nb", "Nb", "Nb", "Nb", "N", "Nb", "Nb", "Nb", "Nb", "Nb", "N", "N", "N", "N", "N", "Nb", "Nb", "Nb", "Nb", "Nb", "N", "N", "N", "N", "N", "Nb", "Nb", "Nb", "Nb", "Nb", "N", "N", "N", "N", "N"], "cartesian_positions_angstrom": [[1.249, 8.744, -13.256], [0.014, 0.771, -13.264], [1.308, 3.724, -13.154], [-0.84, 7.568, -13.277], [2.44, 6.767, -13.229], [-1.772, 4.96, -13.219], [0.37, 5.751, -13.082], [-2.924, 6.77, -12.964], [3.271, 4.625, -12.977], [-0.728, 2.864, -12.998], [0.296, 0.645, -11.198], [-0.736, 7.788, -11.172], [1.378, 8.804, -11.068], [-1.769, 4.713, -11.09], [2.278, 6.795, -11.072], [0.138, 5.968, -10.84], [-2.822, 6.635, -10.736], [-0.872, 2.641, -10.721], [3.416, 4.714, -10.722], [1.408, 3.714, -10.223], [0.814, 8.828, -8.888], [-0.777, 1.288, -8.864], [0.848, 3.752, -8.823], [0.903, 1.297, -8.827], [-0.826, 8.856, -8.839], [-0.888, 6.277, -8.832], [-0.807, 3.73, -8.818], [0.76, 6.286, -8.83], [1.157, 7.557, -8.064], [-1.185, 7.573, -8.052], [-1.196, 5.009, -8.041], [-3.861, 5.043, -8.036], [1.156, 5.036, -8.033], [3.875, 5.06, -8.024], [-1.156, 2.515, -7.997], [1.188, 2.52, -7.976], [2.514, 7.548, -7.22], [-2.525, 5.023, -7.219], [2.513, 5.052, -7.222], [2.527, 2.524, -7.2], [-0.003, 7.564, -7.05], [-0.012, 5.02, -7.038], [0.009, 0.01, -7.031], [0.007, 2.515, -7.004], [2.512, 6.296, -6.293], [-2.519, 6.29, -6.282], [-2.518, 3.774, -6.291], [2.516, 3.786, -6.291], [-0.003, 6.296, -6.2], [-0.001, 8.815, -6.186], [0.003, 1.259, -6.174], [-0.004, 3.777, -6.167], [-1.269, 6.299, -5.35], [1.269, 6.297, -5.348], [-3.762, 3.773, -5.347], [3.759, 3.783, -5.346], [-3.767, 6.289, -5.334], [3.76, 6.292, -5.34], [1.274, 3.784, -5.336], [-1.276, 3.778, -5.332], [1.27, 7.553, -4.453], [3.764, 5.036, -4.45], [1.274, 2.519, -4.45], [-1.272, 7.557, -4.454], [-3.76, 5.031, -4.451], [1.271, 5.041, -4.451], [-1.274, 2.514, -4.45], [-1.274, 5.044, -4.453], [0.0, 0.0, -3.561], [0.0, 2.518, -3.561], [-2.518, 2.518, -3.561], [-2.518, 5.036, -3.561], [2.518, 2.518, -3.561], [2.518, 5.036, -3.561], [0.0, 5.036, -3.561], [0.0, 7.553, -3.561], [0.0, 1.259, -2.67], [0.0, 3.777, -2.67], [-2.518, 3.777, -2.67], [-2.518, 6.294, -2.67], [2.518, 3.777, -2.67], [2.518, 6.294, -2.67], [0.0, 6.294, -2.67], [0.0, 8.812, -2.67], [-3.777, 3.777, -1.78], [1.259, 1.259, -1.78], [-1.259, 1.259, -1.78], [-1.259, 3.777, -1.78], [-1.259, 6.294, -1.78], [3.777, 3.777, -1.78], [1.259, 3.777, -1.78], [1.259, 6.294, -1.78], [-3.777, 5.036, -0.89], [1.259, 2.518, -0.89], [-1.259, 2.518, -0.89], [-1.259, 5.036, -0.89], [-1.259, 7.553, -0.89], [3.777, 5.036, -0.89], [1.259, 5.036, -0.89], [1.259, 7.553, -0.89], [-2.518, 2.518, 0.0], [-2.518, 5.036, 0.0], [0.0, 0.0, 0.0], [0.0, 2.518, 0.0], [0.0, 5.036, 0.0], [0.0, 7.553, 0.0], [2.518, 2.518, 0.0], [2.518, 5.036, 0.0], [-2.518, 3.777, 0.89], [-2.518, 6.294, 0.89], [0.0, 1.259, 0.89], [0.0, 3.777, 0.89], [0.0, 6.294, 0.89], [0.0, 8.812, 0.89], [2.518, 3.777, 0.89], [2.518, 6.294, 0.89], [-1.259, 1.259, 1.78], [-1.259, 3.777, 1.78], [-3.777, 3.777, 1.78], [1.259, 1.259, 1.78], [1.259, 3.777, 1.78], [1.259, 6.294, 1.78], [-1.259, 6.294, 1.78], [3.777, 3.777, 1.78], [-1.259, 2.518, 2.67], [-1.259, 5.036, 2.67], [-3.777, 5.036, 2.67], [1.259, 2.518, 2.67], [1.259, 5.036, 2.67], [1.259, 7.553, 2.67], [-1.259, 7.553, 2.67], [3.777, 5.036, 2.67], [0.0, 0.0, 3.561], [0.0, 2.518, 3.561], [-2.518, 2.518, 3.561], [-2.518, 5.036, 3.561], [2.518, 2.518, 3.561], [2.518, 5.036, 3.561], [0.0, 5.036, 3.561], [0.0, 7.553, 3.561], [2.53, 3.774, 4.452], [-2.511, 6.294, 4.448], [-0.006, 1.262, 4.448], [-0.008, 8.808, 4.445], [-2.502, 3.778, 4.451], [-0.006, 3.778, 4.458], [2.524, 6.296, 4.455], [-0.01, 6.295, 4.454], [1.263, 3.774, 5.301], [1.255, 1.263, 5.288], [-3.774, 3.779, 5.286], [1.261, 6.291, 5.304], [-1.257, 8.803, 5.39], [3.774, 6.299, 5.389], [-1.252, 3.782, 5.4], [-1.256, 6.299, 5.394], [-3.786, 5.045, 6.12], [1.272, 7.564, 6.149], [1.241, 2.508, 6.146], [1.258, 5.028, 6.162], [3.768, 5.026, 6.305], [-1.26, 2.532, 6.325], [-1.259, 7.542, 6.328], [-1.254, 5.049, 6.324], [-4.968, 5.034, 7.088], [-2.618, 5.043, 7.103], [2.415, 2.507, 7.132], [0.1, 7.556, 7.14], [0.073, 2.505, 7.146], [2.45, 7.58, 7.16], [2.444, 5.018, 7.157], [0.1, 5.031, 7.173], [0.494, 6.305, 7.94], [2.138, 6.307, 7.941], [-2.973, 3.831, 7.928], [2.086, 3.742, 7.953], [0.358, 1.219, 7.94], [0.407, 8.838, 7.937], [-2.99, 6.272, 7.969], [0.438, 3.758, 7.993], [-0.166, 8.884, 9.33], [-2.155, 7.899, 9.828], [-2.883, 4.928, 9.828], [-0.947, 0.906, 9.858], [1.132, 6.618, 9.954], [-1.017, 5.794, 10.198], [-2.004, 2.835, 10.193], [-0.113, 3.781, 10.166], [2.013, 4.8, 10.287], [0.97, 1.874, 10.311], [-3.054, 4.689, 12.09], [-2.0, 7.936, 12.139], [4.183, 5.867, 12.087], [-1.985, 2.649, 12.319], [0.896, 6.863, 12.198], [-1.162, 5.797, 12.364], [2.09, 5.018, 12.4], [-0.086, 8.886, 12.217], [1.266, 1.746, 12.371], [-0.005, 3.842, 12.346], [-0.167, 3.9, 14.542], [3.924, 5.766, 14.312], [-1.975, 7.898, 14.386], [-2.968, 4.947, 14.337], [1.162, 6.798, 14.384], [0.096, 8.845, 14.364], [-0.931, 5.998, 14.549], [-2.054, 2.821, 14.505], [1.898, 4.734, 14.554], [0.933, 1.858, 14.486], [-1.917, 3.068, 16.664], [2.257, 4.79, 16.661], [0.955, 1.685, 16.636], [-0.171, 8.948, 16.628], [-0.984, 5.636, 16.633], [-2.044, 7.716, 16.632], [-3.127, 4.832, 16.625], [1.008, 6.827, 16.661], [0.195, 3.777, 16.726], [3.99, 6.006, 16.487], [1.057, 6.901, 18.952], [0.098, 3.805, 18.942], [4.122, 5.693, 18.689], [-2.081, 7.88, 18.901], [-2.95, 4.692, 18.908], [1.048, 1.714, 18.808], [0.02, 8.756, 18.75], [-0.978, 5.861, 18.882], [-1.898, 2.698, 18.77], [2.036, 4.902, 18.749]]}}, {"contact_face": "(111)", "contact_strains_percent": [-3.1, -6.8], "area_angstrom2": 38.0, "formula": "C123N21Nb24", "electron_barrier_eV": 4.09, "hole_barrier_eV": 1.21, "interface_energy_J_per_m2": 3.88, "rough_electron_barriers_at_the_semiconductors_upper_and_lower_faces_from_the_field_in_its_middle_eV": [4.19, 3.98], "k_mesh": [6, 4, 1], "largest_force_eV_per_angstrom": 0.283, "relaxation_settled": true, "thickest_mixed_layer_angstrom": 0.0, "contact_atoms": 45, "contact_atoms_over_3.6_angstrom_from_the_semiconductors": 27, "structure_from_the_learned_potential": {"lattice_angstrom": [[-5.035, 0.0, 0.0], [-2.518, -7.553, 0.0], [-2.089, -2.461, 31.686]], "species": ["Nb", "Nb", "Nb", "Nb", "Nb", "N", "N", "N", "N", "N", "Nb", "Nb", "Nb", "Nb", "C", "C", "C", "C", "C", "C", "C", "C", "C", "C", "C", "C", "C", "C", "C", "C", "C", "C", "C", "C", "C", "C", "C", "C", "C", "C", "C", "C", "C", "C", "C", "C", "C", "C", "C", "C", "C", "C", "C", "C", "C", "C", "C", "C", "C", "C", "C", "C", "C", "C", "C", "C", "C", "C", "C", "C", "C", "C", "C", "C", "C", "C", "C", "C", "C", "C", "C", "C", "C", "C", "C", "C", "C", "C", "C", "C", "C", "C", "C", "C", "C", "C", "C", "C", "C", "C", "C", "C", "C", "C", "C", "C", "C", "C", "C", "C", "C", "C", "C", "C", "C", "C", "C", "C", "C", "C", "C", "C", "C", "C", "C", "C", "C", "C", "C", "C", "C", "C", "C", "C", "C", "C", "C", "N", "Nb", "Nb", "Nb", "Nb", "Nb", "N", "N", "N", "N", "N", "Nb", "Nb", "Nb", "Nb", "Nb", "N", "N", "N", "N", "N", "Nb", "Nb", "Nb", "Nb", "Nb", "N", "N", "N", "N", "N"], "cartesian_positions_angstrom": [[-2.237, -1.291, -14.05], [-2.102, -4.42, -14.018], [-4.57, -2.819, -14.006], [-7.088, -7.337, -14.006], [-4.799, -5.875, -13.983], [-3.003, -5.91, -12.771], [-0.494, -1.296, -12.708], [-5.495, -4.304, -12.683], [-2.842, -2.848, -12.622], [-5.425, -7.33, -12.584], [-3.766, -4.431, -11.531], [-3.71, -1.291, -11.497], [-1.159, -2.831, -11.24], [-3.733, -7.241, -11.194], [-5.094, -1.26, -9.846], [-2.458, -1.268, -9.818], [-5.001, -5.838, -9.74], [-2.544, -5.839, -9.731], [-2.519, -4.212, -9.69], [-5.025, -4.218, -9.68], [-3.788, -1.262, -8.989], [-6.292, -6.197, -8.96], [-1.257, -1.26, -8.939], [-6.293, -3.878, -8.878], [-3.779, -6.202, -8.871], [-3.774, -3.863, -8.855], [-6.297, -7.518, -8.098], [-3.78, -2.548, -8.06], [-1.257, -2.548, -8.027], [-3.781, -7.518, -8.031], [-6.288, -5.059, -7.906], [-3.771, -5.033, -7.884], [-5.046, -7.537, -7.154], [-7.549, -7.539, -7.157], [-5.034, -2.534, -7.142], [-2.521, -2.529, -7.148], [-5.037, -5.043, -7.052], [-2.509, -5.037, -7.051], [-5.037, -1.257, -6.262], [-2.527, -1.256, -6.263], [-5.036, -3.775, -6.209], [-5.04, -6.305, -6.211], [-2.513, -6.304, -6.212], [-2.509, -3.767, -6.208], [-1.264, -1.26, -5.36], [-3.782, -1.258, -5.355], [-3.778, -6.314, -5.327], [-6.294, -6.301, -5.328], [-6.29, -3.761, -5.319], [-3.775, -3.769, -5.325], [-1.261, -2.512, -4.448], [-3.776, -2.516, -4.448], [-3.778, -5.04, -4.445], [-6.292, -5.033, -4.446], [-6.293, -7.551, -4.451], [-1.258, -0.01, -4.45], [-5.036, -5.036, -3.561], [-5.036, -2.518, -3.561], [-2.518, -5.036, -3.561], [-2.518, -2.518, -3.561], [-2.518, 0.0, -3.561], [0.0, 0.0, -3.561], [-5.036, -3.777, -2.67], [-5.036, -1.259, -2.67], [-2.518, -3.777, -2.67], [-2.518, -1.259, -2.67], [-5.036, -6.294, -2.67], [-2.518, -6.294, -2.67], [-3.777, -6.294, -1.78], [-3.777, -3.777, -1.78], [-6.294, -6.294, -1.78], [-6.294, -3.777, -1.78], [-1.259, -1.259, -1.78], [-3.777, -1.259, -1.78], [-3.777, -5.036, -0.89], [-3.777, -2.518, -0.89], [-6.294, -5.036, -0.89], [-1.259, -2.518, -0.89], [-1.259, 0.0, -0.89], [-3.777, 0.0, -0.89], [-2.518, -7.553, 0.0], [-2.518, -5.036, 0.0], [-5.036, -7.553, 0.0], [-5.036, -5.036, 0.0], [-5.036, -2.518, 0.0], [-2.518, -2.518, 0.0], [-2.518, -6.294, 0.89], [-2.518, -3.777, 0.89], [-5.036, -6.294, 0.89], [-5.036, -3.777, 0.89], [-5.036, -1.259, 0.89], [-2.518, -1.259, 0.89], [-3.777, -1.259, 1.78], [-6.294, -6.294, 1.78], [-1.259, -1.259, 1.78], [-3.777, -6.294, 1.78], [-3.777, -3.777, 1.78], [-1.259, -3.777, 1.78], [-6.294, -7.553, 2.67], [-6.294, -5.036, 2.67], [-3.777, -7.553, 2.67], [-3.777, -5.036, 2.67], [-3.777, -2.518, 2.67], [-1.259, -2.518, 2.67], [-2.518, -2.518, 3.561], [-5.036, -7.553, 3.561], [-5.036, -2.518, 3.561], [-2.518, -7.553, 3.561], [-2.518, -5.036, 3.561], [-5.036, -5.036, 3.561], [-2.524, -3.773, 4.411], [-5.047, -3.774, 4.434], [-5.036, -6.29, 4.453], [-2.528, -6.285, 4.455], [-5.026, -1.261, 4.448], [-2.517, -1.279, 4.468], [-1.306, -3.774, 5.293], [-3.754, -3.773, 5.303], [-6.293, -6.273, 5.347], [-3.781, -6.284, 5.354], [-1.236, -1.28, 5.352], [-3.787, -1.262, 5.374], [-6.33, -4.975, 6.206], [-3.792, -4.996, 6.223], [-6.287, -7.514, 6.245], [-1.24, -0.028, 6.23], [-3.807, -2.551, 6.261], [-1.265, -2.571, 6.256], [-5.072, -4.638, 7.011], [-2.494, -0.05, 7.084], [-7.538, -7.528, 7.099], [-5.046, -2.94, 7.095], [-2.538, -5.003, 7.148], [-2.53, -2.554, 7.134], [-2.633, -1.169, 7.935], [-2.634, -6.392, 7.955], [-2.634, -3.767, 8.033], [-5.145, -5.14, 8.319], [-4.418, -0.737, 9.198], [-4.405, -6.807, 9.257], [-1.82, -2.283, 9.46], [-4.314, -3.734, 9.499], [-1.799, -5.236, 9.508], [-2.698, -6.836, 10.668], [-5.164, -2.167, 10.689], [-2.691, -0.762, 10.74], [-5.169, -5.299, 10.884], [-2.67, -3.759, 10.933], [-0.899, -0.72, 12.136], [-6.094, -6.862, 12.156], [-3.586, -2.17, 12.201], [-3.414, -5.442, 12.226], [-5.926, -3.634, 12.214], [-4.229, -3.845, 13.443], [-1.803, -2.254, 13.575], [-4.373, -0.711, 13.633], [-4.374, -6.868, 13.549], [-1.681, -5.196, 13.508], [-2.63, -6.661, 14.862], [-5.029, -5.27, 14.924], [-2.686, -3.817, 14.927], [-5.015, -2.352, 14.862], [-2.672, -0.808, 14.923], [-3.378, -5.294, 16.41], [-5.969, -3.771, 16.213], [-3.402, -2.272, 16.368], [-0.902, -0.768, 16.152], [-5.945, -6.807, 16.273]]}, "structure_relaxed_in_r2scan": {"lattice_angstrom": [[-5.035, 0.0, 0.0], [-2.518, -7.553, 0.0], [-2.037, -2.436, 31.645]], "species": ["Nb", "Nb", "Nb", "Nb", "Nb", "N", "N", "N", "N", "N", "Nb", "Nb", "Nb", "Nb", "C", "C", "C", "C", "C", "C", "C", "C", "C", "C", "C", "C", "C", "C", "C", "C", "C", "C", "C", "C", "C", "C", "C", "C", "C", "C", "C", "C", "C", "C", "C", "C", "C", "C", "C", "C", "C", "C", "C", "C", "C", "C", "C", "C", "C", "C", "C", "C", "C", "C", "C", "C", "C", "C", "C", "C", "C", "C", "C", "C", "C", "C", "C", "C", "C", "C", "C", "C", "C", "C", "C", "C", "C", "C", "C", "C", "C", "C", "C", "C", "C", "C", "C", "C", "C", "C", "C", "C", "C", "C", "C", "C", "C", "C", "C", "C", "C", "C", "C", "C", "C", "C", "C", "C", "C", "C", "C", "C", "C", "C", "C", "C", "C", "C", "C", "C", "C", "C", "C", "C", "C", "C", "C", "N", "Nb", "Nb", "Nb", "Nb", "Nb", "N", "N", "N", "N", "N", "Nb", "Nb", "Nb", "Nb", "Nb", "N", "N", "N", "N", "N", "Nb", "Nb", "Nb", "Nb", "Nb", "N", "N", "N", "N", "N"], "cartesian_positions_angstrom": [[-2.369, -1.304, -14.036], [-2.129, -4.4, -13.991], [-4.703, -2.928, -13.981], [-7.172, -7.392, -13.954], [-4.936, -5.898, -13.96], [-3.115, -5.899, -12.808], [-0.564, -1.347, -12.693], [-5.616, -4.384, -12.555], [-2.9, -2.869, -12.591], [-5.447, -7.32, -12.56], [-3.855, -4.421, -11.559], [-3.744, -1.283, -11.544], [-1.176, -2.808, -11.208], [-3.726, -7.283, -11.219], [-5.097, -1.261, -9.861], [-2.477, -1.258, -9.852], [-4.99, -5.846, -9.738], [-2.551, -5.875, -9.743], [-2.516, -4.215, -9.726], [-5.024, -4.203, -9.685], [-3.785, -1.263, -9.006], [-6.292, -6.203, -8.965], [-1.271, -1.251, -8.951], [-6.3, -3.877, -8.882], [-3.776, -6.19, -8.851], [-3.772, -3.866, -8.871], [-6.298, -7.521, -8.105], [-3.779, -2.542, -8.078], [-1.266, -2.545, -8.048], [-3.783, -7.522, -8.041], [-6.296, -5.055, -7.92], [-3.772, -5.027, -7.883], [-5.045, -7.541, -7.165], [-7.552, -7.541, -7.166], [-5.039, -2.53, -7.161], [-2.523, -2.525, -7.158], [-5.041, -5.035, -7.056], [-2.512, -5.037, -7.053], [-5.033, -1.26, -6.27], [-2.527, -1.257, -6.266], [-5.035, -3.764, -6.212], [-5.043, -6.306, -6.217], [-2.512, -6.307, -6.216], [-2.52, -3.763, -6.212], [-1.261, -1.256, -5.366], [-3.78, -1.256, -5.359], [-3.778, -6.313, -5.338], [-6.295, -6.303, -5.33], [-6.296, -3.763, -5.331], [-3.777, -3.771, -5.325], [-1.258, -2.511, -4.454], [-3.777, -2.513, -4.453], [-3.777, -5.045, -4.447], [-6.294, -5.033, -4.446], [-6.294, -7.555, -4.45], [-1.259, -0.006, -4.452], [-5.036, -5.036, -3.561], [-5.036, -2.518, -3.561], [-2.518, -5.036, -3.561], [-2.518, -2.518, -3.561], [-2.518, 0.0, -3.561], [0.0, 0.0, -3.561], [-5.036, -3.777, -2.67], [-5.036, -1.259, -2.67], [-2.518, -3.777, -2.67], [-2.518, -1.259, -2.67], [-5.036, -6.294, -2.67], [-2.518, -6.294, -2.67], [-3.777, -6.294, -1.78], [-3.777, -3.777, -1.78], [-6.294, -6.294, -1.78], [-6.294, -3.777, -1.78], [-1.259, -1.259, -1.78], [-3.777, -1.259, -1.78], [-3.777, -5.036, -0.89], [-3.777, -2.518, -0.89], [-6.294, -5.036, -0.89], [-1.259, -2.518, -0.89], [-1.259, 0.0, -0.89], [-3.777, 0.0, -0.89], [-2.518, -7.553, 0.0], [-2.518, -5.036, 0.0], [-5.036, -7.553, 0.0], [-5.036, -5.036, 0.0], [-5.036, -2.518, 0.0], [-2.518, -2.518, 0.0], [-2.518, -6.294, 0.89], [-2.518, -3.777, 0.89], [-5.036, -6.294, 0.89], [-5.036, -3.777, 0.89], [-5.036, -1.259, 0.89], [-2.518, -1.259, 0.89], [-3.777, -1.259, 1.78], [-6.294, -6.294, 1.78], [-1.259, -1.259, 1.78], [-3.777, -6.294, 1.78], [-3.777, -3.777, 1.78], [-1.259, -3.777, 1.78], [-6.294, -7.553, 2.67], [-6.294, -5.036, 2.67], [-3.777, -7.553, 2.67], [-3.777, -5.036, 2.67], [-3.777, -2.518, 2.67], [-1.259, -2.518, 2.67], [-2.518, -2.518, 3.561], [-5.036, -7.553, 3.561], [-5.036, -2.518, 3.561], [-2.518, -7.553, 3.561], [-2.518, -5.036, 3.561], [-5.036, -5.036, 3.561], [-2.527, -3.772, 4.42], [-5.043, -3.774, 4.445], [-5.034, -6.289, 4.454], [-2.518, -6.284, 4.456], [-5.029, -1.268, 4.461], [-2.513, -1.275, 4.468], [-1.31, -3.772, 5.303], [-3.752, -3.772, 5.314], [-6.286, -6.27, 5.341], [-3.78, -6.291, 5.352], [-1.239, -1.286, 5.355], [-3.777, -1.264, 5.369], [-6.334, -4.987, 6.217], [-3.804, -5.005, 6.233], [-6.261, -7.503, 6.236], [-1.222, -0.038, 6.226], [-3.796, -2.549, 6.27], [-1.261, -2.567, 6.264], [-5.086, -4.632, 7.025], [-2.465, -0.037, 7.071], [-7.505, -7.53, 7.082], [-5.05, -2.942, 7.098], [-2.56, -5.027, 7.161], [-2.52, -2.548, 7.155], [-2.608, -1.143, 7.955], [-2.645, -6.409, 7.975], [-2.66, -3.782, 8.065], [-5.176, -5.15, 8.338], [-4.519, -0.717, 9.2], [-4.5, -6.836, 9.276], [-1.885, -2.313, 9.518], [-4.368, -3.761, 9.557], [-1.834, -5.228, 9.541], [-2.802, -6.846, 10.66], [-5.208, -2.162, 10.705], [-2.803, -0.768, 10.715], [-5.225, -5.294, 10.915], [-2.741, -3.777, 10.968], [-1.034, -0.7, 12.148], [-6.193, -6.843, 12.183], [-3.663, -2.171, 12.203], [-3.476, -5.5, 12.257], [-6.021, -3.603, 12.222], [-4.33, -3.845, 13.432], [-1.863, -2.248, 13.585], [-4.453, -0.737, 13.628], [-4.472, -6.886, 13.58], [-1.756, -5.203, 13.529], [-2.701, -6.68, 14.866], [-5.113, -5.294, 14.936], [-2.764, -3.798, 14.887], [-5.077, -2.366, 14.91], [-2.772, -0.868, 14.98], [-3.437, -5.264, 16.376], [-6.074, -3.799, 16.228], [-3.449, -2.294, 16.409], [-0.977, -0.772, 16.155], [-5.978, -6.837, 16.277]]}}], "notes_on_the_results": {"notes": ["at this strain the contact's ideal crystal is unstable, and distorts in the cell as it does in the bulk; the interface energy is rough, since a thin film needn't distort just as that bulk does, and each 0.03 eV an atom between them is worth about 0.3 J/m², or 7% of the interface energy", "the search could add or remove atoms at the chemical potentials given, as if from a reservoir, and the interface energy includes what that gained; had the two crystals been their only source, with pure elements left over, the same cells would give 4.50 J/m², or less if those elements reacted in turn"]}, "run_times": ["structure search with the learned potential PET-MAD, 3 runs (154 to 230 atoms): 1,421 to 1,768 s each on 16 vCPUs (AMD EPYC).", "r²SCAN relaxation in our DFT code, 2 runs (168 to 230 atoms): 400 to 928 s each on 16 vCPUs (AMD EPYC, Intel Xeon).", "r²SCAN single point in our DFT code (230 atoms): 627 s on 16 vCPUs (Intel Xeon).", "r²SCAN single point in our DFT code (168 atoms): 113 s on 16 vCPUs (Intel Xeon).", "relaxation of the strained bulk contact with the learned potential PET-MAD, 2 runs (2 atoms): 13 to 16 s each on 4 vCPUs (AMD EPYC).", "relaxations of a shaken bulk supercell with the learned potential PET-MAD, 2 runs (40 atoms): 45 to 72 s each on 16 vCPUs (AMD EPYC).", "r²SCAN relaxation of a bulk supercell of the contact in our DFT code, 2 runs (40 atoms): 66 to 116 s each on 16 vCPUs (AMD EPYC, Intel Xeon).", "r²SCAN single point of a bulk supercell of the contact in our DFT code, 4 runs (40 atoms): 39 to 51 s each on 16 vCPUs (Intel Xeon).", "r²SCAN single points of the bulk references in our DFT code (2 atoms): 8 s on 16 vCPUs (Intel Xeon)."]}